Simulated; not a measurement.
{"material": "amorphous SiO₂/largely crystalline HfO₂ with an oxide layer of 75% Ce and 25% Lu", "family": "dipole layers between amorphous silica and largely crystalline hafnia", "design": {"dopant": "Lu", "codopant": "Ce", "share": 75}, "added_cations_1e14_per_cm2": {"Ce": 5.44, "Lu": 1.81}, "method": "Learned potentials made this structure. NEP89 quenched the two films, and PET-MAD relaxed them, and then, with every mass set to 25 u, melted the middle of the stack at 5000 K, held it at 3200 K for 4.5 ps, cooled it to 1400 K in 9 ps and then to 100 K, and relaxed it. r²SCAN at 500 eV (PAW, Γ point, dipole correction) then relaxed it for up to 12 steps, towards 0.12 eV/Å. Atoms tagged 0 stayed where the potentials put them, and those tagged 2 moved as one body. The undoped stacks' and crystalline oxides' values were calculated beforehand in the DFT code, with the same PAW files. A threshold shift is the vacuum step of a blank, which is the same stack with a layer of HfO₂, less this stack's.", "check_against_measurements": "This method missed its check: for six elements, differences between mean shifts were 0.32 V off, where 0.25 was allowed and predicting no change gives 0.44. That supports a large change's direction, and not its size. The other quantities are unchecked. No measured shift was compared for Ce. No measured shift was compared for Lu.", "limits": "There is no silicon channel, gate metal or fixed charge, and the layer was put at the interface by hand. The potentials have no explicit long-range electrostatics. PET-MAD's energies favour large dipoles more than r²SCAN's do, so it probably exaggerates differences between layers. The slab's free faces can set its gap. The melt's height is fixed by an assumed volume for each oxide, which the added thickness mostly repeats.", "note": "This is one small glass. Its step scatters from glass to glass by 0.6 to 1.2 V, depending on the layer, so only the mean of many is a prediction. A state's shares are as the DFT code divides it among the atoms, and another division would give other shares.", "zero_of_the_shifts": "The blank only adds HfO₂ to HfO₂, which should shift nothing, yet its vacuum step lies 0.26 ± 0.05 V from that of the stack with no layer, for an unknown cause. So the zero of these shifts is unsure by about that much, and those from the blank were mostly more negative than the measured ones.", "threshold_shift_of_all_cells_V": {"mean": -0.427, "standard_error": 0.062, "cells": 127, "mean_from_the_stack_with_no_layer": -0.159}, "r2SCAN": {"vacuum_step_hafnia_less_silica_eV": -0.877, "slab_gap_eV": 1.373, "highest_filled_state_shares": {"Si": 0.04, "O": 0.84, "Hf": 0.0, "Ce": 0.0, "Lu": 0.12}, "lowest_empty_state_shares": {"Si": 0.0, "O": 0.04, "Hf": 0.0, "Ce": 0.96, "Lu": 0.0}, "threshold_shift_V": -1.427, "largest_force_left_eV_per_angstrom": 0.979, "dopants": {"Ce": {"effective_coordination_number": 4.52, "oxygen_bond_angstrom": 2.158, "share_of_its_oxygens_on_Si": 0.28, "share_of_its_oxygens_on_Hf": 0.72}, "Lu": {"effective_coordination_number": 4.78, "oxygen_bond_angstrom": 2.156, "share_of_its_oxygens_on_Si": 0.55, "share_of_its_oxygens_on_Hf": 0.55}}, "Si_O_Si_bridges": 40, "oxygens_on_one_Si": 16, "O_O_bonds": 0}, "structure_from_the_learned_potentials": {"cell_angstrom": [10.5, 10.5, 29.0], "elements": "Si O Si Si Si O O Si O O Si O O O O O Si O Si O O O O Si O Si Si O O O O Si O O O Si Si Si O O O Si Si Si Si O Si O O O O O O Si O O Si O O O O O O O O O Si O O Si O O Hf Hf O O O O Hf O Hf O O O O O O O Hf O O O O Hf Hf O O O Hf Hf O O Hf Hf O O O Hf O O O O O O O Hf Hf O Hf O O O O O O O O Hf O Hf O Hf Hf O O Hf O Hf O Hf O Hf Hf O O O Ce Ce Lu O O Ce Ce O O O O O O O O Ce Ce O Lu O O", "tags": "00010100000110000111010101100011010000111011011010101100001101001110101121222121112211121121222212212221221122112221221111221112121121122122111111111111111111111111111", "positions_angstrom": [[4.517, 4.554, 6.129], [3.075, 4.313, 6.823], [4.161, 9.939, 6.146], [5.325, 6.559, 13.38], [8.043, 7.101, 6.212], [4.023, 0.66, 10.212], [4.951, 3.144, 5.473], [3.866, 0.668, 8.627], [1.1, 3.578, 8.489], [8.564, 9.489, 8.578], [5.426, 1.963, 6.49], [6.828, 0.01, 10.03], [1.46, 9.337, 13.155], [9.339, 2.092, 8.218], [1.422, 2.11, 6.382], [8.844, 5.83, 5.616], [1.598, 0.598, 6.963], [1.501, 8.525, 10.271], [8.084, 7.356, 12.215], [10.324, 8.413, 15.797], [9.036, 8.365, 6.274], [4.295, 2.702, 13.804], [6.899, 2.22, 7.055], [1.505, 5.545, 13.243], [2.257, 0.732, 8.441], [4.535, 6.824, 10.616], [8.237, 9.815, 10.174], [7.51, 6.721, 7.71], [4.508, 1.939, 7.844], [8.569, 0.456, 6.321], [5.964, 5.401, 14.32], [1.862, 1.809, 15.76], [5.689, 4.797, 7.236], [7.025, 0.317, 12.816], [2.621, 10.382, 5.927], [6.006, 6.187, 8.008], [9.541, 4.578, 6.331], [8.461, 1.982, 6.836], [3.022, 6.264, 10.07], [5.641, 6.24, 9.56], [8.203, 8.368, 10.964], [9.264, 9.726, 7.11], [2.796, 2.868, 13.26], [9.11, 8.739, 14.764], [1.624, 3.633, 6.936], [6.574, 7.497, 12.798], [9.882, 5.147, 11.266], [5.227, 0.574, 5.675], [4.474, 8.379, 10.854], [0.638, 4.596, 6.072], [2.426, 2.11, 11.857], [5.017, 7.252, 7.288], [3.159, 2.503, 16.47], [1.641, 6.999, 10.698], [9.304, 4.631, 7.965], [4.519, 5.859, 5.138], [5.155, 7.275, 5.661], [0.322, 10.137, 7.155], [1.745, 2.448, 18.517], [0.374, 6.045, 10.302], [6.736, 7.377, 5.277], [3.751, 5.248, 19.56], [4.384, 8.617, 5.24], [4.37, 9.854, 7.786], [4.763, 5.936, 11.959], [9.736, 3.744, 10.405], [8.587, 0.573, 12.795], [8.979, 3.137, 5.814], [4.18, 7.443, 14.103], [10.008, 3.449, 8.85], [2.643, 4.439, 12.751], [9.229, 0.176, 11.263], [3.605, 2.774, 22.342], [1.867, 6.292, 19.71], [8.848, 1.364, 21.856], [3.607, 1.402, 23.816], [1.858, 3.892, 22.039], [3.674, 2.512, 20.148], [0.106, 2.778, 22.337], [7.143, 7.721, 20.168], [5.33, 1.195, 19.668], [4.154, 4.86, 16.714], [5.354, 1.364, 21.855], [3.603, 6.662, 23.787], [9.223, 10.196, 14.076], [0.094, 7.673, 20.073], [5.214, 10.354, 17.974], [1.86, 9.149, 22.028], [5.377, 6.488, 19.772], [7.104, 2.512, 20.184], [7.106, 4.223, 23.86], [1.974, 7.51, 18.124], [3.602, 4.22, 23.862], [0.109, 8.032, 22.308], [5.354, 5.37, 23.425], [8.854, 3.889, 22.045], [3.828, 10.245, 12.951], [3.612, 9.458, 23.846], [8.859, 0.108, 23.433], [0.116, 3.686, 18.633], [5.354, 3.89, 22.05], [0.108, 4.223, 23.854], [7.108, 8.029, 22.312], [9.179, 2.528, 15.192], [0.105, 6.662, 23.779], [5.351, 6.617, 21.833], [8.908, 2.478, 18.262], [8.852, 1.048, 19.728], [5.363, 9.147, 22.03], [1.858, 6.622, 21.829], [1.805, 6.836, 12.303], [5.412, 2.763, 18.163], [7.103, 1.404, 23.817], [0.11, 9.46, 23.846], [0.108, 1.403, 23.807], [7.272, 3.677, 18.41], [3.61, 8.03, 22.309], [7.103, 6.663, 23.788], [8.879, 6.397, 19.711], [3.667, 10.462, 19.954], [1.565, 5.898, 14.777], [0.138, 5.154, 20.038], [8.85, 6.619, 21.83], [7.112, 9.459, 23.851], [3.59, 7.762, 20.161], [0.075, 10.454, 19.873], [1.945, 10.192, 18.141], [1.857, 5.37, 23.418], [8.85, 10.3, 17.935], [7.103, 2.776, 22.343], [10.494, 2.481, 20.277], [3.006, 9.238, 14.451], [8.855, 5.37, 23.42], [3.404, 8.517, 16.342], [5.294, 7.649, 18.151], [5.361, 0.108, 23.434], [1.862, 1.366, 21.854], [3.419, 3.6, 18.249], [8.858, 9.147, 22.028], [1.861, 0.108, 23.432], [2.251, 0.298, 15.405], [1.871, 0.962, 19.808], [3.629, 9.022, 18.355], [7.315, 2.448, 15.836], [8.763, 7.54, 18.038], [4.981, 3.496, 10.264], [5.403, 3.535, 15.485], [2.111, 10.233, 11.503], [5.505, 10.144, 11.566], [7.064, 0.017, 19.793], [9.068, 7.624, 13.511], [0.144, 9.022, 18.0], [8.315, 6.082, 16.066], [9.042, 4.991, 18.093], [6.77, 4.937, 16.868], [6.998, 5.218, 19.687], [7.752, 8.379, 15.645], [1.72, 4.93, 17.998], [8.486, 5.892, 11.591], [1.634, 2.614, 14.333], [9.079, 2.045, 13.284], [3.23, 3.691, 10.351], [7.034, 9.122, 18.0], [9.294, 4.473, 15.254], [2.807, 6.419, 16.342], [0.322, 2.009, 16.33], [0.115, 4.886, 12.676]]}, "structure_after_r2SCAN": {"cell_angstrom": [10.5, 10.5, 29.0], "elements": "Si O Si Si Si O O Si O O Si O O O O O Si O Si O O O O Si O Si Si O O O O Si O O O Si Si Si O O O Si Si Si Si O Si O O O O O O Si O O Si O O O O O O O O O Si O O Si O O Hf Hf O O O O Hf O Hf O O O O O O O Hf O O O O Hf Hf O O O Hf Hf O O Hf Hf O O O Hf O O O O O O O Hf Hf O Hf O O O O O O O O Hf O Hf O Hf Hf O O Hf O Hf O Hf O Hf Hf O O O Ce Ce Lu O O Ce Ce O O O O O O O O Ce Ce O Lu O O", "tags": "00010100000110000111010101100011010000111011011010101100001101001110101121222121112211121121222212212221221122112221221111221112121121122122111111111111111111111111111", "positions_angstrom": [[4.517, 4.554, 6.129], [3.075, 4.313, 6.823], [4.161, 9.939, 6.146], [5.072, 6.386, 13.117], [8.043, 7.101, 6.212], [4.116, 0.738, 10.202], [4.951, 3.144, 5.473], [3.866, 0.668, 8.627], [1.1, 3.578, 8.489], [8.564, 9.489, 8.578], [5.426, 1.963, 6.49], [6.632, -0.05, 9.951], [1.035, 9.475, 12.871], [9.339, 2.092, 8.218], [1.422, 2.11, 6.382], [8.844, 5.83, 5.616], [1.598, 0.598, 6.963], [1.363, 8.625, 10.157], [7.804, 7.271, 12.017], [10.112, 8.256, 15.505], [9.036, 8.365, 6.274], [4.17, 2.763, 13.032], [6.899, 2.22, 7.055], [1.256, 5.68, 13.138], [2.257, 0.732, 8.441], [4.245, 6.642, 10.392], [8.045, 9.78, 10.084], [7.51, 6.721, 7.71], [4.508, 1.939, 7.844], [8.569, 0.456, 6.321], [5.799, 5.229, 13.986], [1.765, 1.64, 15.295], [5.689, 4.797, 7.236], [6.788, 0.109, 12.76], [2.621, 10.382, 5.927], [6.006, 6.187, 8.008], [9.541, 4.578, 6.331], [8.461, 1.982, 6.836], [2.75, 6.292, 9.84], [5.453, 5.965, 9.496], [7.933, 8.312, 10.814], [9.264, 9.726, 7.11], [2.536, 2.901, 12.768], [8.867, 8.645, 14.574], [1.624, 3.633, 6.936], [6.266, 7.405, 12.557], [9.679, 5.209, 11.13], [5.227, 0.574, 5.675], [4.363, 8.179, 10.612], [0.638, 4.596, 6.072], [2.316, 2.315, 11.271], [5.017, 7.252, 7.288], [3.07, 2.418, 15.872], [1.45, 7.064, 10.537], [9.304, 4.631, 7.965], [4.519, 5.859, 5.138], [5.155, 7.275, 5.661], [0.322, 10.137, 7.155], [1.722, 2.073, 18.042], [0.084, 6.224, 10.216], [6.736, 7.377, 5.277], [3.646, 4.893, 19.177], [4.384, 8.617, 5.24], [4.37, 9.854, 7.786], [4.514, 5.692, 11.716], [9.682, 3.758, 10.384], [8.326, 0.462, 12.688], [8.979, 3.137, 5.814], [3.901, 7.185, 13.871], [10.008, 3.449, 8.85], [2.361, 4.513, 12.878], [9.02, 0.088, 11.205], [3.507, 2.42, 21.916], [1.766, 5.922, 19.305], [8.75, 1.009, 21.431], [3.509, 1.047, 23.39], [1.76, 3.537, 21.614], [3.568, 2.192, 19.735], [0.008, 2.423, 21.911], [7.029, 7.366, 19.735], [5.228, 0.872, 19.264], [4.125, 4.632, 16.387], [5.255, 1.009, 21.43], [3.505, 6.307, 23.361], [8.977, 10.166, 14.021], [-0.024, 7.308, 19.671], [5.104, 10.056, 17.624], [1.762, 8.794, 21.602], [5.282, 6.136, 19.353], [7.06, 2.196, 19.699], [7.007, 3.868, 23.434], [1.889, 7.18, 17.754], [3.504, 3.865, 23.436], [0.01, 7.677, 21.882], [5.255, 5.015, 23.0], [8.756, 3.534, 21.619], [3.523, 10.062, 12.73], [3.513, 9.103, 23.42], [8.76, -0.247, 23.008], [0.076, 3.31, 18.13], [5.255, 3.535, 21.624], [0.009, 3.868, 23.429], [7.01, 7.674, 21.886], [8.969, 2.276, 15.035], [0.006, 6.307, 23.354], [5.253, 6.262, 21.408], [8.866, 2.085, 17.711], [8.756, 0.717, 19.3], [5.264, 8.792, 21.605], [1.759, 6.267, 21.404], [1.67, 6.917, 12.151], [5.267, 2.471, 17.745], [7.004, 1.049, 23.392], [0.011, 9.105, 23.42], [0.009, 1.048, 23.381], [7.19, 3.301, 17.885], [3.511, 7.675, 21.884], [7.004, 6.308, 23.363], [8.774, 5.962, 19.3], [3.574, 10.15, 19.607], [1.221, 6.161, 14.656], [0.055, 4.786, 19.575], [8.751, 6.264, 21.405], [7.014, 9.104, 23.425], [3.494, 7.411, 19.764], [-0.04, 10.106, 19.53], [1.822, 9.844, 17.831], [1.759, 5.015, 22.993], [8.744, 9.943, 17.602], [7.004, 2.421, 21.917], [10.418, 2.137, 19.794], [2.61, 9.014, 14.142], [8.757, 5.015, 22.995], [3.227, 8.378, 16.002], [5.134, 7.314, 17.739], [5.262, -0.247, 23.009], [1.763, 1.011, 21.429], [3.338, 3.287, 17.87], [8.76, 8.792, 21.603], [1.763, -0.247, 23.006], [2.018, 0.074, 15.211], [1.763, 0.64, 19.41], [3.525, 8.741, 18.02], [7.107, 2.302, 15.745], [8.659, 7.152, 17.66], [6.467, 3.014, 10.848], [5.262, 3.395, 15.117], [1.763, 10.44, 11.294], [5.333, 9.812, 11.486], [6.953, -0.309, 19.44], [8.778, 7.574, 13.3], [0.027, 8.649, 17.736], [8.243, 5.885, 15.724], [8.97, 4.606, 17.649], [6.693, 4.745, 16.477], [6.892, 4.864, 19.196], [7.525, 8.238, 15.439], [1.665, 4.596, 17.574], [8.187, 5.809, 11.404], [1.514, 2.101, 13.733], [8.756, 1.965, 13.114], [4.708, 3.171, 10.758], [6.907, 8.758, 17.694], [9.039, 4.187, 14.845], [2.825, 6.255, 15.994], [0.316, 2.112, 15.94], [-0.14, 5.077, 12.584]]}, "run_times": ["melt and quench of 2 cells with the learned potential PET-MAD, 64 runs (167 atoms): 2,022 to 11,481 s each on 4 vCPUs (AMD EPYC, Intel Xeon).", "r²SCAN relaxation, 128 runs (167 atoms): 419 to 11,751 s each on 16 vCPUs (AMD EPYC, Intel Xeon).", "HSE06 single point, 4 runs (167 atoms): 603 to 1,278 s each on 16 vCPUs (AMD EPYC, Intel Xeon)."]}